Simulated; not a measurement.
{"formula": "Rb3UNp3Se8", "space_group": "R-3m", "property": "band gap", "method": {"name": "HSE06, without phonons or spin–orbit coupling", "program": "dft", "known_error": "We have no test on such magnets, and in our tests on four magnetic dioxides of actinides HSE06 missed the measured gap by 0.3 eV on average."}, "notes": ["Whether the gap is direct is judged in the zone of the magnetic cell, which is twice as large as the crystal's primitive cell and folds its bands.", "HSE06 with spin–orbit coupling isn't set up here for magnets.", "Spin–orbit coupling, which is left out, splits a partly filled f shell, and may change this gap markedly.", "The remaining notes are on the crystal's structure and ground state.", "A partly filled 5f shell has several states in r²SCAN, and a calculation can end in one that is up to 0.1 eV per atom above the lowest, with another gap and another ranking of the magnetic orders.", "The ground state's moments on uranium and neptunium are the spins alone, without the orbital moments that spin–orbit coupling brings. The real moments on uranium and neptunium, and their order, may be quite different, or they may vanish.", "r²SCAN puts the filled 5f levels of uranium and neptunium too high and the empty ones too low, so the real gap may be much wider than r²SCAN's.", "r²SCAN+rVV10 can choose the wrong magnetic order, or give one to a crystal that really has none."], "caution": "The crystal's structure or ground state is in some doubt; see the notes after the results.", "values": {"band_gap_eV": 1.72, "gap_type": "indirect", "least_direct_gap_eV": 1.83, "band_gap_with_spin_orbit_eV": null}, "structure": {"cell": {"a": 8.522, "c": 23.939}, "sites": [["Rb", "9d", 0.5, 0, 0.5], ["U", "3a", 0, 0, 0], ["Np", "9e", 0.5, 0, 0], ["Se", "6c", 0, 0, 0.2664], ["Se", "18h", 0.1645, 0.8355, 0.065]], "relaxed_in": "r²SCAN+rVV10", "starting_structure": "a calculated one from the Alexandria database"}, "ground_state": {"method": "r²SCAN+rVV10", "program": "dft", "energy_above_hull_meV_per_atom": 6, "band_gap_eV": 0.3, "magnetic_order": "antiferromagnetic"}, "notes_on_the_results": {"notes": ["The remaining notes are on the crystal's structure and ground state.", "Relaxing the crystal in its magnetic order failed or led to another order, so its structure is not its own minimum."]}, "run_times": {"this_property": ["HSE06 single point with band energies, with its SCF unconverged, 3 runs (30 atoms, 4 k-points, bands at 5 k-points, spin-polarised): 4.2 to 9.1 min each on 32 vCPUs (Intel Xeon), summing to 21 min.", "PBEsol+U single point, with its SCF unconverged, 2 runs (30 atoms, 4 k-points, spin-polarised): 4.4 to 7.1 min each on 4 vCPUs (Intel Xeon).", "PBEsol+U single point (30 atoms, 4 k-points, spin-polarised): 13 min on 16 vCPUs (Intel Xeon).", "PBEsol+U single point (30 atoms, 4 k-points, spin-polarised): 85 s on 4 vCPUs (Intel Xeon).", "PBEsol+U search for the lowest filling of the orbitals (30 atoms, 4 k-points, spin-polarised, light settings): 31 min on 16 vCPUs (Intel Xeon).", "HSE06 single point with band energies (30 atoms, 4 k-points, bands at 5 k-points, spin-polarised): 97 min on 32 vCPUs (Intel Xeon).", "Together these used 76 vCPU-hours."]}}